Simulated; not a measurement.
{"formula": "SrHfF6", "space_group": "Fm-3m", "property": "band gap", "method": {"name": "HSE06, without phonons or spin–orbit coupling, but for the values that name the coupling", "program": "dft"}, "notes": ["The change that spin–orbit coupling makes to the gap is from HSE06 made self-consistent with it."], "caution": "The crystal's structure or ground state is in some doubt; see the notes after the results.", "structure": {"cell": {"a": 8.836}, "sites": [["Sr", "4a", 0, 0, 0], ["Hf", "4b", 0.5, 0.5, 0.5], ["F", "24e", 0.2733, 0, 0]], "relaxed_in": "r²SCAN", "starting_structure": "a calculated one from the Open Quantum Materials Database"}, "values": {"band_gap_eV": 9.28, "gap_type": "direct", "valence_top_at": "Γ", "conduction_bottom_at": "Γ", "least_direct_gap_eV": 9.28, "band_gap_with_spin_orbit_eV": 9.27, "least_direct_gap_with_spin_orbit_eV": 9.27}, "ground_state": {"method": "r²SCAN", "program": "dft", "energy_above_hull_meV_per_atom": 51, "band_gap_eV": 8.05, "band_gap_with_spin_orbit_eV": 8.04, "magnetic_order": "none"}, "notes_on_the_results": {"notes": ["The remaining notes are on the crystal's structure and ground state.", "The crystal lies 51 meV per atom above another structure of this formula, one from OQMD in space group Cmme.", "Another structure of this formula, a measured one (COD 2021000) in space group P2_1/c, lies 36 meV per atom below the crystal."], "on_the_method": {"known_error": "In our tests on 19 halides to which it gave over 6 eV, HSE06 was 2 eV narrower than the measured gap on average."}}, "run_times": {"this_property": ["HSE06 single point with band energies (8 atoms, 3×3×3 k-mesh, bands at 3 k-points): 9 s on 16 vCPUs (Intel Xeon).", "HSE06 single point (8 atoms, 3×3×3 k-mesh): 12 s on 16 vCPUs (Intel Xeon).", "HSE06+SOC single point (8 atoms, 3×3×3 k-mesh): 32 s on 16 vCPUs (Intel Xeon).", "Together these used 14 vCPU-minutes."]}}